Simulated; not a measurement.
{"formula": "BiGaO3", "space_group": "P4mm", "property": "Raman spectrum", "method": {"name": "harmonic modes at Γ, from force constants, Born charges and Raman tensors by perturbation theory in r²SCAN, with Placzek's formula for a powder's areas at 532 nm and 300 K, off resonance", "program": "The DFT code, with our own scripts for the modes, their symmetries and their areas", "known_error": "In our tests on 40 insulators, half of 110 measured Raman lines were met within 1.4%, and nine in ten within 7%; none of those crystals had an imaginary mode at Γ."}, "notes": ["Strongest means of largest area. Widths aren't calculated, and a narrow line may stand taller.", "A mode whose frequency is imaginary or zero has no Raman strength.", "Only a few kinds of bond are examined in naming a mode's motion, so it may also stretch others.", "A negative frequency is an imaginary one.", "Wavevectors q are in the reciprocal axes of the conventional cell.", "The vibrations are calculated without spin–orbit coupling, which can shift them with such heavy atoms.", "The remaining notes are on the crystal's structure and ground state.", "With spin–orbit coupling a gap in r²SCAN is usually too narrow, so it needn't be nearer the real one than the gap without."], "caution": "Some of these results are doubtful; see the notes after them.", "values": {"lines_allowed_by_symmetry": 8, "strongest_line_cm-1": null, "strongest_line_percent_of_area": null, "strongest_line_efficiency_1e-9_per_cm_per_sr": null, "total_efficiency_1e-9_per_cm_per_sr": null, "lines": [{"frequency_cm-1": -45, "symmetry": "E", "area_percent_of_strongest": null, "kinetic_energy_and_motion": "O 52%, Bi 30%, Ga 17%"}, {"frequency_cm-1": 203, "symmetry": "E", "area_percent_of_strongest": null, "kinetic_energy_and_motion": "Ga 47%, O 47%"}, {"frequency_cm-1": 232, "symmetry": "A1", "area_percent_of_strongest": null, "kinetic_energy_and_motion": "Ga 50%, Bi 34%, O 15%"}, {"frequency_cm-1": 339, "symmetry": "B1", "area_percent_of_strongest": null, "kinetic_energy_and_motion": "O 100%"}, {"frequency_cm-1": 352, "symmetry": "E", "area_percent_of_strongest": null, "kinetic_energy_and_motion": "O 89%"}, {"frequency_cm-1": 420, "symmetry": "A1", "area_percent_of_strongest": null, "kinetic_energy_and_motion": "O 79%, Ga 20%"}, {"frequency_cm-1": 612, "symmetry": "E", "area_percent_of_strongest": null, "kinetic_energy_and_motion": "O 97%; stretches Ga–O"}, {"frequency_cm-1": 656, "symmetry": "A1", "area_percent_of_strongest": null, "kinetic_energy_and_motion": "O 91%; stretches Ga–O"}], "optical_modes_by_where_symmetry_allows_them": {"Raman": "B1", "Raman and infrared": "3A1 + 4E"}, "mean_electronic_permittivity": 5.33}, "structure": {"cell": {"a": 3.675, "c": 4.746}, "sites": [["Bi", "1a", 0, 0, 0], ["Ga", "1b", 0.5, 0.5, 0.4394], ["O", "1b", 0.5, 0.5, 0.8218], ["O", "2c", 0.5, 0, 0.2947]], "relaxed_in": "r²SCAN", "starting_structure": "a calculated one from the Open Quantum Materials Database"}, "ground_state": {"method": "r²SCAN", "program": "dft", "energy_above_hull_meV_per_atom": 35, "magnetic_order": "none"}, "notes_on_the_results": {"notes": ["By the unsettled areas, the line of largest area above 50 cm⁻¹, at 232 cm⁻¹ and of symmetry A1, has an efficiency of 409 × 10⁻⁹ per cm and steradian, and 55% of the area of all the transverse lines above 50 cm⁻¹. Together, they have 751 × 10⁻⁹ per cm and steradian.", "No strongest line or area counts as a value, since the structure is unstable as calculated.", "In the vibration at 232 cm⁻¹, with the largest move of an atom taken as 0.1 Å, the first-order changes of length include 0.00 to +0.02 Å for Ga–O (1.82 to 1.96 Å long, and changing most at 1.96) and −0.04 to +0.06 Å for Bi–O (2.31 to 2.73 Å long, and changing most at 2.31).", "For the three strongest lines by the unsettled areas, the sites with at least 15% of the kinetic energy are: Ga (50%) and Bi (34%) in the A1 line at 232 cm⁻¹; O2 (76%) and Ga (20%) in the A1 line at 420 cm⁻¹; Ga (47%) and O1 (46%) in the E line at 203 cm⁻¹. An element's sites are numbered in the structure's order.", "An imaginary frequency means that in r²SCAN the crystal would distort along that vibration. Moving the atoms along the vibration at 45i cm⁻¹ would lower the space group to Cm or Pm, or further, depending on how its components are combined.", "Polar modes are given at their transverse frequencies, with only the Raman area that is scattered within about 15 cm⁻¹ of those. Their longitudinal and oblique waves scatter at other frequencies, up to 704 cm⁻¹, and are left out of the lines, the total and the shares.", "Its harmonic spectrum, by frozen waves, has a mode of 57i cm⁻¹ at q = (1/4, 1/4, 0), so the crystal may distort at 0 K, and all of this is for the undistorted structure.", "The remaining notes are on the crystal's structure and ground state.", "Another structure of this formula, a measured one (COD 4002370) in space group Pcca, lies 19 meV per atom below the crystal.", "Without spin–orbit coupling, a wide gap in r²SCAN of an oxide of Bi is typically within about 10% of the measured edge of absorption."]}, "run_times": {"this_property": ["r²SCAN DFPT Γ-point phonons, permittivity and Born charges with their ground state (5 atoms, 150 k-points, further k-points of its own for the field's response): 31 s on 4 vCPUs (AMD EPYC).", "r²SCAN DFPT Raman tensors and χ⁽²⁾ with their ground state (5 atoms, 100 k-points, 294-point k-mesh for the density and further k-points of its own for the field's response): 27 s on 16 vCPUs (AMD EPYC).", "Together these used 9.3 vCPU-minutes."]}}